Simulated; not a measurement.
{"formula": "FePt5Sb", "space_group": "P4/mmm", "property": "magnetocrystalline anisotropy and orbital moments", "method": {"name": "r²SCAN with spin–orbit coupling, in the projected form, by second variation, summed by tetrahedra", "program": "dft", "known_error": "On 20 ferromagnetic metals in our tests, given their measured structures and orders, it had the measured easy direction for 16 and the anisotropy constant within a factor of two for 10, but another order can reverse its sign. r²SCAN has no unique form for spins that can tilt. On 60 random magnets with small cells, in the DFT code but with smearing, older PAW data and coarser k-meshes, the spin–orbit part in its multicollinear form, which we trust less, differed from the projected form's by a median of 21%, and had the other sign for 6. In the projected form, second variation came within 10% of self-consistent runs for 56 of the 58 of those that had both."}, "notes": ["With so heavy an element, second variation can be a third off a self-consistent result.", "The anisotropy is for 0 K, and includes the dipolar energy. We haven't tested the orbital moments against measurements.", "An element's sites are numbered as they come in the structure.", "The remaining notes are on the crystal's structure and ground state.", "r²SCAN can give a metal moments that are too large, or that the real one lacks, and can choose the wrong order."], "structure": {"cell": {"a": 3.941, "c": 7.527}, "sites": [["Fe", "1a", 0, 0, 0], ["Pt", "1c", 0.5, 0.5, 0], ["Pt", "4i", 0, 0.5, 0.2538], ["Sb", "1d", 0.5, 0.5, 0.5]], "relaxed_in": "r²SCAN", "starting_structure": "a calculated one from the Alexandria database"}, "values": {"anisotropy_constant_MJ_per_m3": -2.26, "anisotropy_energy_meV_per_magnetic_atom": -1.6, "easy_plane_at_right_angles_to": "c", "direction_is_clear_of_the_k_point_error": true, "orbital_moments_μB": {"spins along c": {"Fe": 0.072, "Pt1": 0.055, "Pt2": 0.039}, "spins along a": {"Fe": 0.064, "Pt1": 0.052, "Pt2": 0.038}}}, "ground_state": {"method": "r²SCAN", "program": "dft", "energy_above_hull_meV_per_atom": 0, "magnetic_order": "antiferromagnetic"}, "notes_on_the_results": {"notes": ["In the calculated order, spins are parallel out to 5.57 Å, and opposed in all of the Fe–Fe pairs at 7.53 Å and in none at 7.88 Å. The real crystal's pattern can be another.", "Spin–orbit coupling is added to the collinear state by second variation. In r²SCAN the spin moments within atomic spheres are Fe ±3.63, Pt1 ±0.22, Pt2 ±0.17 μB.", "The spins lie in the plane at right angles to c. Along c they cost 1.65 meV per magnetic atom more, so K = −2.26 MJ/m³, to within about 0.09 from the k-points and how they are summed.", "In meV per magnetic atom, the energy along a less that along c is made of −1.54 from spin–orbit coupling in second variation with smearing, −0.01 from removing the smearing and −0.10 from the dipolar fields between the atoms (without a sample's shape). Half the change in each element's spin–orbit energy is Fe +0.23, Pt −1.42, Sb −0.03. That splits what two elements cause together equally between them, and would add up to the first part if second order were exact.", "Orbital moments are means over a site's atoms, projected on orthogonalised (Löwdin) atomic orbitals, in second variation, and positive where parallel to the atom's spin.", "The dipolar part is summed over the spin density of the run without spin–orbit coupling. It leaves out each atom's field on itself, taking an atom to be all the points that lie nearest to it.", "In its projected form, r²SCAN sees the spin density only along the direction that is being tested, so a tilt of the spins away from that direction has no exchange field.", "The finest k-mesh has 1,600 points. The directions' energies are summed on it by tetrahedra, which have no smearing but converge more slowly with the k-mesh. The density, the spin and orbital moments and the elements' shares have a Gaussian smearing of 0.1 eV. The PAW data and the cutoff, of 627 eV, are the defaults of the DFT code."]}, "run_times": {"this_property": ["r²SCAN single point (14 atoms, 200 k-points, spin-polarised): 24 s on 8 vCPUs (Intel Xeon).", "NumPy and SciPy, dipolar sum over the spin density: 5 s on 8 vCPUs (Intel Xeon).", "r²SCAN single point with force-theorem magnetic anisotropy, continued from the converged state (14 atoms, 200 k-points, 1,600-point k-mesh for the non-self-consistent bands, spin-polarised): 4.2 min on 8 vCPUs (Intel Xeon).", "Together these used 37 vCPU-minutes."]}}